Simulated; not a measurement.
{"material": "amorphous C₈₁H₁₉ at 3.217 g/cm³", "family": "covalent amorphous films", "design": {"base": "C", "second": "H", "second_percent": 19, "third": null, "third_percent": 0, "fourth": null, "fourth_percent": 0, "packing": 105}, "nominal_atomic_percent": {"C": 81.0, "H": 19.0}, "method": "One cell of this glass, which learned potentials quenched from the melt and DFT then relaxed. One cell's values scatter about the glass's. Springs hindered gas molecules from forming while it was hot, and where there is Si they also hinder any O from bonding to C or H. The density is an input. So fast a quench leaves far more dangling bonds than a real film has, and the composition may really crystallise or unmix. VASP then calculated the cells in r²SCAN+rVV10 at one k-point, without spin. A cell counts as relaxed if no force is over 0.15 eV/Å. A learned potential proposes how the ions follow a strain or a field, and directions in which it slides are pinned. That can leave one cell's modulus a fifth too high. The moduli are Voigt's averages, an upper bound. Neighbours are counted within 0.4 Å of the sum of their covalent radii but not across four-membered rings, and their means are over the atoms other than hydrogen. The mean bond length averages each kind of bond's median, and leaves out bonds to hydrogen. The formation energy is from the elements' crystals and molecules, whose runs had their own cutoff and k-meshes, with no correction. The electrons' responses are plain r²SCAN's. The spectrum is of independent electrons on a finer mesh, with the empty bands raised by HSE06's shift. The index is at 633 nm, from ε∞ in a finite field, with that spectrum's dispersion. A defect's absorption can pull a cell's index below √ε∞.", "check_against_measurements": {"summary": "Against measurements on deposited films, at their measured densities, this method's mean error, and its root-mean-square error in a change, were: Young's modulus 15% high and 31% (9 cases, and 4 with no value); index 31% high and 76% (10 cases, and 7 with no value); dielectric constant κ 4% low and 23% (13 cases, and 1 with no value). Over amorphous materials of all sorts, they were 1% high and 2% for 50 bond lengths, and 1% high and 13% for 53 coordination numbers. The index did no better than predicting no change. No formation energy or thermal conductivity was compared.", "properties": {"Young's modulus": {"bar": "missed, with an error in a change of 31%, against a bar of 22% and 143% for predicting no change", "least_change_taken_as_resolved": "37%"}, "dielectric constant κ": {"bar": "missed, with an error in a change of 23%, against a bar of 15% and 40% for predicting no change", "least_change_taken_as_resolved": "27%"}, "mean bond length": {"bar": "missed, with an error in a change of 2.7% among films, against a bar of 2% and 22% for predicting no change", "least_change_taken_as_resolved": "4%"}, "mean coordination number": {"bar": "missed, with an error in a change of 13% (15% among films), against a bar of 10% and 69% for predicting no change", "least_change_taken_as_resolved": "17%"}}, "failed": {"refractive index": "an error in a change of 76%, against a bar of 3.5% and 18% for predicting no change"}}, "atoms_in_the_cell": {"C": 94, "H": 22}, "density_g_per_cm3": 3.217, "youngs_modulus_gpa": 805.866, "mean_coordination": 3.883, "mean_bond_length_angstrom": 1.501, "formation_energy_ev_per_atom": 0.502, "pressure_gpa": 42.393, "bulk_modulus_gpa": 444.131, "shear_modulus_gpa": 336.454, "failures": [], "structure_from_the_learned_potential": {"cubic_cell_side_angstrom": 8.407, "positions_angstrom": {"C": [[3.084, 4.235, 2.294], [2.96, 6.089, 0.008], [3.323, 7.512, 8.293], [7.596, 1.366, 8.354], [5.863, 7.099, 4.106], [0.963, 7.884, 7.252], [5.571, 0.026, 0.01], [4.117, 5.471, 0.614], [5.785, 3.122, 5.134], [8.085, 3.592, 7.838], [4.09, 5.025, 3.023], [4.152, 1.333, 4.906], [2.181, 6.134, 6.153], [2.742, 1.258, 7.271], [3.619, 1.657, 2.639], [4.795, 0.71, 6.103], [2.724, 3.288, 0.184], [2.885, 7.488, 5.984], [2.538, 1.794, 0.25], [6.746, 0.468, 7.685], [7.252, 5.141, 1.478], [5.932, 1.384, 3.228], [2.018, 1.88, 6.049], [0.14, 7.937, 1.859], [8.023, 4.854, 2.605], [7.275, 7.183, 3.648], [6.226, 3.924, 3.885], [0.616, 5.721, 8.201], [5.101, 5.904, 7.901], [1.093, 1.371, 2.843], [4.792, 1.34, 0.218], [5.322, 4.136, 2.828], [5.862, 4.932, 1.724], [6.251, 0.95, 6.207], [3.814, 4.001, 0.974], [0.057, 6.872, 4.542], [7.0, 1.793, 1.189], [2.06, 5.416, 4.854], [4.401, 5.105, 6.833], [7.665, 8.377, 2.867], [6.595, 0.689, 2.135], [6.052, 4.611, 5.122], [2.272, 3.998, 7.251], [8.007, 2.507, 5.544], [1.237, 0.251, 1.914], [2.634, 1.173, 4.797], [2.277, 3.33, 5.838], [6.611, 5.819, 7.678], [2.945, 5.325, 7.112], [5.174, 3.588, 1.418], [4.757, 7.858, 3.441], [4.202, 1.526, 7.226], [1.76, 5.966, 0.748], [3.055, 3.02, 3.22], [7.629, 5.822, 0.337], [7.059, 4.413, 7.096], [4.676, 5.944, 1.879], [5.491, 6.8, 5.526], [0.14, 0.751, 3.778], [5.93, 7.985, 1.361], [7.64, 3.832, 3.594], [4.708, 7.439, 2.005], [3.61, 1.179, 1.165], [0.518, 1.702, 6.329], [7.435, 4.797, 5.726], [4.609, 0.934, 3.531], [2.208, 8.146, 4.759], [0.92, 4.28, 7.985], [2.293, 7.237, 3.459], [0.227, 0.24, 6.207], [1.35, 4.076, 4.947], [4.474, 7.667, 6.222], [1.815, 4.869, 1.77], [8.291, 3.844, 4.983], [1.46, 3.775, 0.859], [3.492, 8.063, 1.313], [7.2, 8.26, 6.475], [6.72, 2.189, 5.68], [2.44, 8.198, 7.261], [8.374, 2.172, 7.617], [4.492, 2.721, 5.019], [8.02, 6.187, 5.813], [2.345, 1.77, 3.428], [0.799, 6.424, 6.86], [1.252, 6.198, 3.819], [4.856, 5.425, 5.468], [0.673, 8.222, 4.858], [3.655, 5.039, 4.492], [0.877, 5.332, 2.735], [6.805, 6.82, 6.397], [3.463, 3.566, 4.69], [4.691, 7.394, 7.705], [5.748, 2.452, 0.659], [2.336, 7.836, 2.114]], "H": [[3.141, 6.613, 3.46], [1.514, 3.674, 3.96], [6.023, 2.883, 8.125], [7.884, 2.881, 3.165], [1.749, 6.905, 1.377], [8.397, 7.034, 1.335], [7.695, 3.603, 0.434], [3.982, 7.462, 4.023], [4.588, 4.066, 7.059], [6.506, 1.201, 4.111], [0.614, 2.204, 2.379], [0.868, 3.008, 1.295], [7.319, 6.35, 2.967], [4.328, 2.567, 6.942], [7.584, 2.529, 1.697], [6.642, 7.197, 1.259], [0.507, 8.08, 8.203], [8.034, 1.536, 4.286], [6.177, 3.817, 7.067], [1.541, 1.555, 0.575], [5.94, 2.398, 2.999], [5.65, 6.14, 3.671]]}}, "structure_relaxed_by_dft": {"cubic_cell_side_angstrom": 8.407, "positions_angstrom": {"C": [[3.101, 4.221, 2.289], [2.954, 6.091, 0.019], [3.32, 7.503, 8.292], [7.611, 1.34, 8.383], [5.874, 7.096, 4.095], [0.969, 7.872, 7.248], [5.581, 0.024, 0.013], [4.122, 5.471, 0.611], [5.797, 3.122, 5.168], [8.086, 3.59, 7.848], [4.101, 5.021, 3.012], [4.152, 1.324, 4.906], [2.187, 6.128, 6.148], [2.747, 1.246, 7.274], [3.608, 1.635, 2.652], [4.8, 0.707, 6.098], [2.737, 3.276, 0.175], [2.894, 7.485, 5.977], [2.54, 1.778, 0.247], [6.792, 0.431, 7.724], [7.284, 5.14, 1.489], [5.902, 1.403, 3.225], [2.022, 1.873, 6.06], [0.126, 8.037, 1.784], [8.046, 4.757, 2.58], [7.285, 7.188, 3.602], [6.23, 3.935, 3.885], [0.634, 5.703, 8.198], [5.107, 5.91, 7.904], [1.075, 1.404, 2.888], [4.799, 1.34, 0.205], [5.337, 4.137, 2.815], [5.885, 4.94, 1.727], [6.256, 0.936, 6.162], [3.824, 4.003, 0.968], [0.048, 6.854, 4.52], [6.983, 1.809, 1.193], [2.078, 5.419, 4.844], [4.406, 5.115, 6.837], [7.663, 0.007, 2.846], [6.573, 0.711, 2.143], [6.056, 4.605, 5.129], [2.286, 3.99, 7.248], [8.01, 2.51, 5.606], [1.228, 0.323, 1.906], [2.636, 1.169, 4.806], [2.284, 3.323, 5.842], [6.623, 5.821, 7.684], [2.945, 5.322, 7.12], [5.186, 3.604, 1.398], [4.761, 7.844, 3.44], [4.206, 1.522, 7.224], [1.749, 5.959, 0.78], [3.086, 3.01, 3.225], [7.648, 5.866, 0.352], [7.056, 4.429, 7.118], [4.686, 5.942, 1.88], [5.507, 6.802, 5.519], [0.121, 0.762, 3.799], [5.919, 7.995, 1.372], [7.633, 3.801, 3.623], [4.699, 7.441, 2.003], [3.617, 1.175, 1.159], [0.53, 1.687, 6.343], [7.432, 4.797, 5.744], [4.602, 0.913, 3.535], [2.198, 8.136, 4.758], [0.93, 4.269, 7.985], [2.284, 7.271, 3.434], [0.228, 0.227, 6.213], [1.359, 4.068, 4.952], [4.479, 7.665, 6.218], [1.834, 4.831, 1.767], [8.294, 3.835, 5.019], [1.472, 3.749, 0.852], [3.483, 8.062, 1.305], [7.199, 8.262, 6.489], [6.712, 2.183, 5.711], [2.442, 8.187, 7.257], [8.386, 2.168, 7.635], [4.509, 2.723, 5.013], [8.021, 6.182, 5.808], [2.348, 1.765, 3.442], [0.812, 6.415, 6.85], [1.236, 6.176, 3.803], [4.86, 5.427, 5.468], [0.665, 8.209, 4.856], [3.664, 5.042, 4.487], [0.897, 5.271, 2.74], [6.805, 6.816, 6.396], [3.468, 3.562, 4.695], [4.696, 7.393, 7.704], [5.746, 2.458, 0.643], [2.337, 7.898, 2.131]], "H": [[3.116, 6.626, 3.401], [1.503, 3.662, 3.964], [6.033, 2.88, 8.107], [7.833, 2.816, 3.241], [1.706, 6.897, 1.386], [8.349, 7.146, 1.219], [7.704, 3.632, 0.442], [4.003, 7.432, 4.03], [4.596, 4.072, 7.053], [6.48, 1.26, 4.099], [0.614, 2.263, 2.447], [0.875, 2.98, 1.281], [7.299, 6.424, 2.869], [4.32, 2.563, 6.951], [7.567, 2.556, 1.697], [6.631, 7.205, 1.271], [0.518, 8.068, 8.2], [7.982, 1.511, 4.314], [6.174, 3.835, 7.08], [1.536, 1.523, 0.579], [5.854, 2.41, 2.978], [5.648, 6.139, 3.668]]}}, "run_times": ["melt and quenches on learned NEPs in LAMMPS, and an anneal on PET-MAD-S 1.6, 6 runs (115 to 116 atoms): 7,447 to 7,952 s each on 4 vCPUs (AMD EPYC).", "r²SCAN+rVV10 relaxation in VASP, 6 runs (115 to 116 atoms): 227 to 827 s each on 16 vCPUs (AMD EPYC, Intel Xeon).", "r²SCAN response to a field in VASP, 2 runs (116 atoms): 429 to 1,479 s each on 16 vCPUs (AMD EPYC, Intel Xeon).", "r²SCAN+rVV10 force constants in VASP, 2 runs (116 atoms): 300 to 527 s each on 16 vCPUs (Intel Xeon).", "r²SCAN+rVV10 elastic constants in VASP, 6 runs (115 to 116 atoms): 361 to 1,569 s each on 16 vCPUs (AMD EPYC, Intel Xeon).", "HSE06 levels in VASP, 4 runs (115 to 116 atoms): 45 to 233 s each on 16 vCPUs (AMD EPYC, Intel Xeon).", "r²SCAN optical spectrum in VASP, 4 runs (115 to 116 atoms): 234 to 422 s each on 16 vCPUs (AMD EPYC, Intel Xeon).", "r²SCAN response to a field in VASP, with no result, 2 runs: 42 to 53 s each on 16 vCPUs (AMD EPYC)."]}